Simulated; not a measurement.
{"formula": "BaFe2P2", "space_group": "I4/mmm", "property": "plasma frequency and Fermi velocity", "method": {"name": "r²SCAN", "program": "The DFT code and BoltzTraP2 26.3.1", "known_error": "In our tests on 28 metals, its plasma frequencies missed the measured ones by 13% in the median and were mostly too high, most of all in the magnets Fe and FeSn, at 1.7 and 2.6 times the measured."}, "notes": ["BoltzTraP2 interpolated the bands from 195 irreducible k-points. The sums over the Fermi surface are at 300 K, without spin–orbit coupling. The plasma frequency is Drude's, unscreened. All electrons are taken to have one mean free path λ, which isn't calculated. Correlations that make electrons heavier are left out.", "These are the figures of the magnetic order that is given, and can change much with that order.", "The remaining notes are on the crystal's structure and ground state.", "In square sheets of Fe in tetrahedra, r²SCAN gives moments that are too large, and often a gap. Real crystals with such sheets are mostly metals, with smaller moments or, as in FeSe and LiFeAs, no magnetic order.", "r²SCAN can give a metal moments that are too large, or that the real one lacks, and can choose the wrong order."], "caution": "Some of these results are doubtful; see the notes after them.", "values": {"plasma_frequency_eV": 1.31, "rms_fermi_velocity_1e5_m_per_s": 3.19, "resistivity_times_mean_free_path_1e-16_ohm_m2": 97.0, "lowest_plasma_frequency_eV": 1.31, "highest_plasma_frequency_eV": 1.31, "resistivity_times_mean_free_path_along_best_axis_1e-16_ohm_m2": 93.9, "resistivity_times_mean_free_path_along_worst_axis_1e-16_ohm_m2": 104}, "structure": {"cell": {"a": 3.899, "c": 12.69}, "sites": [["Ba", "2a", 0, 0, 0], ["Fe", "4d", 0, 0.5, 0.25], ["P", "4e", 0, 0, 0.3472]], "relaxed_in": "r²SCAN", "starting_structure": "a measured one from the Crystallography Open Database"}, "ground_state": {"method": "r²SCAN", "program": "dft", "energy_above_hull_meV_per_atom": 0, "magnetic_order": "antiferromagnetic"}, "notes_on_the_results": {"notes": ["The plasma frequency is 1.31 eV in the ab plane and 1.31 along c, with a root mean square of 1.31.", "The resistivity times λ is 93.9 × 10⁻¹⁶ Ω m² in the ab plane and 104 along c, with a harmonic mean of 97.0.", "In this method it has few carriers, whose number rests on a slight overlap of the bands, so these figures are only rough.", "The remaining notes are on the crystal's structure and ground state.", "Its volume ends 5% larger than in the measured structure from which it began, which is beyond the usual error.", "In its magnetic order, a distortion strains the crystal by up to 1.8%, which is averaged out in the structure that is given."]}, "run_times": {"this_property": ["r²SCAN single point with band energies, 3 runs (10 atoms, 512 k-points, spin-polarised): from 59 s (bands at 80 k-points) to 72 s (bands at 320 k-points) on 16 vCPUs (AMD EPYC), summing to 3.3 min.", "BoltzTraP2, band interpolation and Boltzmann transport, 2 runs (10 atoms, 8 bands): 4 s (80 irreducible k-points) and 4 s (195 irreducible k-points) on 4 vCPUs (Intel Xeon).", "Together these used 53 vCPU-minutes."]}}